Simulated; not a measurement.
{"formula": "NiS2", "space_group": "Pa-3", "property": "thermal expansion", "method": {"name": "the quasi-harmonic approximation to first order (Grüneisen's relation), by finite displacements in r²SCAN", "program": "The DFT code for the forces and stresses, with our own scripts for the phonons and their sums", "known_error": "In our test of r²SCAN on 31 insulators without moments, mostly simple and all bonded in three dimensions, the mean coefficient near 300 K was typically 9% from the measured one, and nine in ten were within 20%."}, "notes": ["The phonons are frozen waves at one special wavevector, in a supercell of 48 atoms, with the crystal pulled and pushed by up to 0.8%.", "The modes and the stiffness are kept as at 0 K, so above 300 K a real crystal's coefficient usually rises further than these do.", "The full quasi-harmonic approximation, which lets the crystal soften as it swells and here, as a simplification, takes each frequency as a straight line in the strain, tends to overshoot in insulators.", "In our test, a finer set of wavevectors typically moved the Grüneisen parameter of a group of modes by under 0.1, but by up to 0.4, and its mean frequency by up to 6%.", "The listed modes are at the volume of 0 K, and their Grüneisen parameters are for pressure from all sides. A single mode's is less sure than a group's, above all at a low frequency.", "Left out are defects, melting and other changes of phase, and any anharmonicity beyond the modes' shift with strain.", "The spins are held in their order of 0 K at every temperature, so the change of volume as that order is lost, as in Invar, is left out too, as is their heat capacity.", "A mean coefficient is over the directions, and at one temperature unless a range is named. The bulk moduli are Reuss's bound. Those at 0 and 300 K are the static lattice's at those temperatures' volumes, so they have only the softening that comes from swelling. The modes are grouped by frequency, and their Grüneisen parameters are weighted by heat capacity. Those, the thermal pressures and any compliances are at the volume of 0 K with zero-point motion, and the mean coefficient is the thermal pressure over three times the modulus there.", "The remaining notes are on the crystal's structure and ground state.", "r²SCAN's large moments can open a gap in a chalcogenide or pnictide of Fe, Co or Ni that is really a metal, as FeSe is, though a real gap may also be over twice as wide.", "r²SCAN can choose the wrong magnetic order, or give one to a crystal that really has none."], "structure": {"cell": {"a": 5.695}, "sites": [["Ni", "4a", 0, 0, 0], ["S", "8c", 0.3953, 0.3953, 0.3953]], "relaxed_in": "r²SCAN", "starting_structure": "a measured one from the Crystallography Open Database"}, "values": {"mean_linear_expansion_at_300_K_1e-6_per_K": 11.4, "mean_linear_expansion_by_temperature_1e-6_per_K": {"100 K": 5.9, "200 K": 10.1, "300 K": 11.4, "400 K": 11.9, "500 K": 12.2, "700 K": 12.4, "1000 K": 12.5, "1300 K": 12.6}, "mean_linear_expansion_from_300_to_1000_K_1e-6_per_K": 12.2, "fully_quasi_harmonic_expansion_at_300_K_1e-6_per_K": 11.9, "mean_gruneisen_parameter_at_300_K": 1.33, "mean_frequency_by_third_of_the_modes_cm-1": {"lowest": 150, "middle": 234, "highest": 361}, "gruneisen_parameter_by_third_of_the_modes": {"lowest": 1.4, "middle": 1.6, "highest": 1.0}, "part_of_mean_expansion_by_third_of_the_modes_1e-6_per_K": {"lowest": 4.3, "middle": 4.5, "highest": 2.5}, "thermal_pressure_at_300_K_MPa_per_K": 3.1, "zero_point_swelling_percent_of_volume": 0.62, "volume_at_300_K_Å3_per_atom": 15.59, "density_at_300_K_g_per_cm3": 4.36, "static_bulk_modulus_GPa": 94, "bulk_modulus_at_0_K_GPa": 92, "bulk_modulus_at_300_K_GPa": 89, "heat_capacity_at_constant_pressure_at_300_K_J_per_K_mol_atoms": 22.2, "specific_heat_at_300_K_J_per_g_K": 0.543, "calculated_wavevectors": [{"at": "M", "modes_as_cm-1_and_gruneisen_parameter": [[132, 1.6], [134, 1.3], [134, 1.3], [135, 1.4], [140, 1.4], [142, 1.2], [144, 1.4], [145, 1.2], [169, 1.4], [170, 1.47], [178, 1.41], [179, 1.45], [206, 1.32], [207, 1.2], [207, 1.24], [208, 1.16], [234, 1.78], [236, 1.65], [238, 1.83], [241, 1.75], [253, 1.74], [256, 1.58], [258, 1.65], [258, 1.78], [287, 1.2], [291, 1.17], [292, 1.27], [295, 1.19], [300, 1.17], [303, 1.25], [304, 1.19], [306, 1.19], [486, 0.43], [487, 0.44], [488, 0.44], [495, 0.47]]}]}, "measured": ["Measured: bulk modulus 109 GPa (vaesite, linear P-V fit to 4 GPa, static compression).", "Measured: bulk modulus 109 GPa (vaesite, isothermal, linear P-V fit to 4 GPa, static compression).", "Measured: density 4.45 g/cm³ (vaesite, pyrite type, X-ray density from cell).", "Measured: density 4.45 g/cm³ (vaesite, calculated from X-ray cell).", "Measured: heat capacity 70.6 J/(mol K) (298 K).", "Measured: volume 15.33 Å³/atom (diffraction).", "Measured: volume 15.24 Å³/atom (135 K, diffraction)."], "ground_state": {"method": "r²SCAN", "program": "dft", "energy_above_hull_meV_per_atom": 0, "magnetic_order": "antiferromagnetic"}, "notes_on_the_results": {"notes": ["The wavevectors were chosen by the learned potential PET-OMat, which gives 11.7 × 10⁻⁶/K for the mean coefficient at 300 K, on a structure that the potential relaxed and DFT didn't. In our tests such a set typically missed a denser one's mean coefficient by 1%, and one time in ten by 4%.", "No mode at these wavevectors has a negative Grüneisen parameter.", "In DFT the crystal has no imaginary mode at the wavevectors that were calculated for these numbers, near the volume that zero-point motion gives it. It is stable throughout the zone in the learned potential PET-OMat, on a structure that the potential relaxed and DFT didn't.", "A separate calculation of its harmonic spectrum, by frozen waves, found no imaginary mode at its own wavevectors."]}, "run_times": {"this_property": ["The learned potential PET-OMat, relaxation, and quasi-harmonic phonons in supercells (12-atom unit cell): 92 s on 4 vCPUs (AMD EPYC).", "r²SCAN single point, 52 runs (spin-polarised): from 12 s (24 atoms, 5×5×5 k-mesh) to 12 min (48 atoms, 72 k-points) on 16 vCPUs (Intel Xeon), summing to 2.2 h.", "Together these used 36 vCPU-hours."]}}